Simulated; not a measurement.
{"formula": "CSO3ClF3", "space_group": "P2_1/c", "property": "relaxed structure and formation energy", "method": {"name": "r²SCAN+rVV10", "program": "dft", "known_error": "On crystals of molecules or chains in our tests, it missed measured formation enthalpies by 0.07 eV per atom and volumes by 3% on average; but in 131 F-rich crystals, r²SCAN+rVV10, mostly without a U, made every volume smaller than the measured one, by 6% on average. Its competing phases and elements may have used any of our builds. Put on one zero, their energies agreed within 0.13 meV per atom in nine of ten, but about one magnetic run in fifty ended in another state."}, "notes": ["A learned potential took the relaxation's first steps, and DFT finished it. No distortion of lower symmetry was looked for, except any that an order of spins or orbitals brings, so the crystal may be unstable against one.", "The hull is built from a list of measured and predicted phases of these elements, in the same method. Most of those were relaxed by a learned potential and then loosely by DFT, which in a few left the potential's cell as it was.", "The cohesive energy is relative to free atoms, and not to free molecules.", "A label such as O1 counts that element's sites, in the structure's order.", "Our list of phases has no other structure of this formula, so none was compared.", "In a crystal of molecules, the gap in r²SCAN+rVV10 was typically 35 to 45% narrower than by G₀W₀ in our tests."], "structure": {"cell": {"a": 4.982, "b": 22.094, "c": 5.096, "beta": 111.99}, "sites": [["C", "4e", 0.2125, 0.068, 0.3238], ["S", "4e", 0.0204, 0.1613, 0.5206], ["Cl", "4e", 0.387, 0.1889, 0.8249], ["O", "4e", 0.1125, 0.6169, 0.8667], ["O", "4e", 0.1284, 0.713, 0.1285], ["O", "4e", 0.1457, 0.1298, 0.3035], ["F", "4e", 0.0269, 0.5351, 0.269], ["F", "4e", 0.3611, 0.0591, 0.1607], ["F", "4e", 0.3697, 0.052, 0.5875]], "relaxed_in": "r²SCAN+rVV10", "before_relaxation": {"source": "a calculated one from the Materials Project", "space_group": "P2_1/c", "cell": {"a": 5.282, "b": 23.68, "c": 5.397, "beta": 113}, "sites": [["C", "4e", 0.2115, 0.0709, 0.321], ["S", "4e", 0.0305, 0.1623, 0.4915], ["Cl", "4e", 0.3831, 0.1889, 0.7834], ["O", "4e", 0.1009, 0.6233, 0.8958], ["O", "4e", 0.1055, 0.71, 0.1653], ["O", "4e", 0.1517, 0.1289, 0.2932], ["F", "4e", 0.0207, 0.5399, 0.2646], ["F", "4e", 0.3501, 0.0602, 0.1643], ["F", "4e", 0.3672, 0.0564, 0.5772]]}}, "values": {"formation_energy_eV_per_atom": -1.432, "energy_above_hull_meV_per_atom": 69, "cohesive_energy_eV_per_atom": 4.02, "band_gap_eV": 5.36, "gap_is_direct": false, "least_direct_gap_eV": 5.38, "density_g_per_cm3": 2.36, "volume_Å3_per_atom": 14.45, "magnetic_order": "none", "dimensions_of_bonding": 0, "is_polar": false, "nearest_neighbours_Å": {"C–F": 1.32, "C–O": 1.4, "S–O": 1.42, "S–Cl": 2.0}, "neighbours": {"C": "3 F (2 at 1.32 and 1 at 1.33 Å) and 1 O at 1.40 Å", "S": "3 O (2 at 1.42 and 1 at 1.62 Å, the nearest two 123° apart) and 1 Cl at 2.00 Å", "Cl": "1 S at 2.00 Å", "O1 and O2": "1 S at 1.42 Å", "O3": "1 C at 1.40 Å and 1 S at 1.62 Å (C–O–S 121°)", "F1, F2 and F3": "1 C at 1.32 to 1.33 Å"}, "lowest_mixture_of_other_formulas": [{"formula": "CF4", "space_group": "C2/c", "share_of_atoms": 0.278, "formation_energy_eV_per_atom": -2.036, "structure_is_from": "the Materials Project"}, {"formula": "SO2Cl2", "space_group": "Fdd2", "share_of_atoms": 0.278, "formation_energy_eV_per_atom": -0.866, "structure_is_from": "the Materials Project"}, {"formula": "SO2F2", "space_group": "P4_12_12", "share_of_atoms": 0.278, "formation_energy_eV_per_atom": -1.669, "structure_is_from": "the Materials Project"}, {"formula": "CO2", "space_group": "Pa-3", "share_of_atoms": 0.167, "formation_energy_eV_per_atom": -1.384, "structure_is_from": "the Materials Project"}], "energy_above_that_mixture_meV_per_atom": 69}, "notes_on_the_results": {"notes": ["Through its 1 O and 3 F, C shares a corner with 1 S. Through its 1 Cl and 3 O, S shares a corner with 1 C.", "The strongest bonds, judged by their lengths, form separate CSO₃ClF₃ groups, and the shortest contact between those is F–F at 2.86 Å.", "The formation energy is relative to graphite, orthorhombic S₈, Cl₂ molecules, O₂ molecules and F₂ molecules.", "The relaxed crystal is itself among the listed phases, one from the Materials Project, and the Materials Project or the COD lists a sample in its space group.", "No moments survive from a start with parallel spins.", "The band gap is indirect, from Γ to a point near k = (0.42, 0, −0.43). The least direct gap lies at Γ. Here k is in the reciprocal axes of the conventional cell."]}, "run_times": {"relaxation_and_ground_state": ["The learned potential PET-MAD, first guess at the structure, which DFT may not use (36 atoms): 16 s on 4 vCPUs (AMD EPYC).", "r²SCAN+rVV10 single point (36 atoms, 20 k-points, spin-polarised): 31 s on 16 vCPUs (Intel Xeon).", "r²SCAN+rVV10 relaxation, 2 runs (36 atoms): 15 s (80 k-points, 2 steps) and 67 s (20 k-points, 13 steps) on 16 vCPUs.", "r²SCAN+rVV10 single point with band energies, 3 runs (36 atoms, 20 k-points): from 21 s (bands at 29 k-points) to 49 s (bands at 74 k-points) on 16 vCPUs (Intel Xeon), summing to 91 s.", "Together these used 55 vCPU-minutes."]}}